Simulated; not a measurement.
{"formula": "Tl3PuSb2Te6", "space_group": "C2/m", "property": "electric field gradients and quadrupole couplings", "method": {"name": "r²SCAN+rVV10", "program": "dft", "known_error": "In our tests on 74 crystals, none a known magnet or with a U, 83 quadrupole couplings lay typically 10% from the measured ones, but small ones can be far off, and in four salts with nearly degenerate d orbitals Fe's Mössbauer splittings were mostly 1.6 to 3 times too large."}, "notes": ["The gradients are for atoms at rest. Vzz is the tensor's principal value of largest size. A coupling is the size of eQVzz/h, for the isotope's tabulated quadrupole moment Q (Stone, IAEA, INDC(NDS)-0833, 2021). A site's number counts its element's sites in the structure's order.", "Spin–orbit coupling is left out, which can move the gradients at and beside Tl, Pu, Sb and Te. In our tests it moved some heavy elements' by next to nothing, and Bi's in Bi₂Se₃ by over half.", "We haven't compared a gradient at Tl1 and Tl2 with measurement, so the known error doesn't cover it.", "The gradients are those of the magnetic state, whose order, uneven filling of the orbitals or slight distortion can give a site a gradient or an asymmetry that the structure's symmetry forbids. Where it makes a site's atoms differ, the largest is given. An NQR line leaves out the hyperfine field of that order, which would split it.", "The remaining notes are on the crystal's structure and ground state.", "A partly filled 5f shell has several states in r²SCAN, and a calculation can end in one that is up to 0.1 eV per atom above the lowest, with another gap and another ranking of the magnetic orders.", "With moments on an open 5f shell, the gap in r²SCAN+rVV10 was typically one to two thirds of HSE06's in our tests, both without spin–orbit coupling, which may narrow them.", "With spin–orbit coupling a gap in r²SCAN+rVV10 is usually too narrow, so it needn't be nearer the real one than the gap without.", "r²SCAN+rVV10 can choose the wrong magnetic order, or give one to a crystal that really has none."], "caution": "Some of these results are doubtful; see the notes after them.", "values": {"sites": {"Tl1": {"Vzz_1e21_V_per_m2": -4.13, "asymmetry": 0.48}, "Tl2": {"Vzz_1e21_V_per_m2": -4.0, "asymmetry": 0.4}, "Pu": {"Vzz_1e21_V_per_m2": null}, "Sb": {"Vzz_1e21_V_per_m2": -3.01, "asymmetry": 0.25, "Vzz_axis": "at 54° to its shortest bond (to Te)", "isotope": "121Sb", "quadrupole_coupling_size_MHz": 39.5, "highest_NQR_line_MHz": 11.7}, "Te1": {"Vzz_1e21_V_per_m2": -24.6, "asymmetry": 0.1}, "Te2": {"Vzz_1e21_V_per_m2": -25.8, "asymmetry": 0.06}}}, "structure": {"cell": {"a": 7.798, "b": 13.302, "c": 8.294, "beta": 107.57}, "sites": [["Tl", "2a", 0, 0, 0], ["Tl", "4g", 0, 0.3372, 0], ["Pu", "2d", 0, 0.5, 0.5], ["Sb", "4h", 0, 0.1668, 0.5], ["Te", "4i", 0.2303, 0, 0.7132], ["Te", "8j", 0.2445, 0.3311, 0.7218]], "relaxed_in": "r²SCAN+rVV10", "starting_structure": "a calculated one from the Alexandria database"}, "ground_state": {"method": "r²SCAN+rVV10", "program": "dft", "energy_above_hull_meV_per_atom": 9, "magnetic_order": "antiferromagnetic"}, "notes_on_the_results": {"notes": ["In 10²¹ V/m², Vzz comes out as −5.93 (asymmetry 0.93) at Pu. That isn't given as a value, since the f shell may be partly filled, and this calculation can't be relied on for which of its orbitals are filled.", "By Löwdin's projections, Sb's p orbital along the axis of Vzz holds 0.90 electrons, and the two across it 0.87 each on average. These counts move charge from anions to cations, so they compare only between sites with like neighbours, and to about 0.03 electron. In our tests an imbalance of under 0.2 electron followed the gradient poorly.", "Where the asymmetry is near 1, Vzz's sign and axis say little.", "The remaining notes are on the crystal's structure and ground state.", "The ground state's moments on plutonium are the spins alone, without the orbital moments that spin–orbit coupling brings. The real moments on plutonium, and their order, may be quite different, or they may vanish.", "The ground state's band edges weren't searched for again with spin–orbit coupling, so its gap with that may be too wide."]}, "run_times": {"this_property": ["r²SCAN+rVV10 single point with electric field gradients (24 atoms, 60 k-points, spin-polarised): 67 s on 16 vCPUs (AMD EPYC).", "r²SCAN+rVV10 single point (24 atoms, 60 k-points, spin-polarised): 4.7 min on 16 vCPUs (Intel Xeon).", "Together these used 94 vCPU-minutes."]}}